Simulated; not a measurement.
{"formula": "Ca2W2N5", "space_group": "C2/m", "property": "plasma frequency and Fermi velocity", "method": {"name": "r²SCAN", "program": "The DFT code and BoltzTraP2 26.3.1", "known_error": "In our tests on 28 metals, its plasma frequencies missed the measured ones by 13% in the median and were mostly too high, most of all in the magnets Fe and FeSn, at 1.7 and 2.6 times the measured."}, "notes": ["BoltzTraP2 interpolated the bands from 1226 irreducible k-points. The sums over the Fermi surface are at 300 K, without spin–orbit coupling. The plasma frequency is Drude's, unscreened. All electrons are taken to have one mean free path λ, which isn't calculated. Correlations that make electrons heavier are left out."], "structure": {"cell": {"a": 12.328, "b": 3.692, "c": 5.834, "beta": 99.97}, "sites": [["Ca", "4i", 0.4243, 0, 0.6902], ["W", "4i", 0.1456, 0, 0.8934], ["N", "2a", 0, 0, 0], ["N", "4i", 0.1132, 0, 0.5854], ["N", "4i", 0.3205, 0, 0.9852]], "relaxed_in": "r²SCAN", "starting_structure": "a calculated one from the Alexandria database"}, "values": {"plasma_frequency_eV": 1.62, "rms_fermi_velocity_1e5_m_per_s": 3.14, "resistivity_times_mean_free_path_1e-16_ohm_m2": 61.5, "lowest_plasma_frequency_eV": 0.4, "highest_plasma_frequency_eV": 2.57, "resistivity_times_mean_free_path_along_best_axis_1e-16_ohm_m2": 25.2, "resistivity_times_mean_free_path_along_worst_axis_1e-16_ohm_m2": 799}, "ground_state": {"method": "r²SCAN", "program": "dft", "energy_above_hull_meV_per_atom": 66, "magnetic_order": "none"}, "notes_on_the_results": {"notes": ["The plasma frequency is 2.57 eV along b, 1.08 normal to the bc plane and 0.40 along c, with a root mean square of 1.62. On their own k-mesh, these sums have 0.15 states per eV and atom at the Fermi level.", "The resistivity times λ is 25.2 × 10⁻¹⁶ Ω m² along b, 129 at 3° from the normal to the bc plane and 799 at 3° from c, with a harmonic mean of 61.5."]}, "run_times": {"this_property": ["r²SCAN single point with band energies, 5 runs (9 atoms, 384 k-points): from 11 s (bands at 165 k-points) to 14 s (bands at 320 k-points) on 16 vCPUs (AMD EPYC), summing to 59 s.", "BoltzTraP2, band interpolation and Boltzmann transport, 3 runs (9 atoms, 1 band): from 2 s (165 irreducible k-points) to 6 s (1,226 irreducible k-points) on 4 vCPUs (AMD EPYC), summing to 10 s.", "Together these used 16 vCPU-minutes."]}}